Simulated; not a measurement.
{"material": "amorphous Ni₇₀W₃₀", "nominal_atomic_percent": {"Ni": 70.0, "W": 30.0}, "how_its_cells_were_made": "The learned potential PET-MAD-S 1.6 cooled 6 melts of about 100 atoms (starting temperature 2100 to 2200 K) at 16 to 150 K/ps, with its pressure corrected to DFT's, to 45% of their starting temperature, and then to 300 K in a few ps. VASP, in r²SCAN at one k-point, without spin, then relaxed each glass's atoms and volume at 0 K. So fast a quench leaves more disorder than a real glass has, and the composition may really crystallise or unmix.", "cells": 6, "density": {"method": "The volume that VASP's r²SCAN gave after the learned potential's quench.", "known_error": "Against 31 measured amorphous metals it was 3% high on average, and its root-mean-square error in a change was 9%.", "g_per_cm3": 13.1}, "resistivity": {"method": "Calculated by the Kubo–Greenwood formula, in r²SCAN without spin, by our plane-wave PAW DFT code, at 500 eV on a shifted 3×3×3 mesh. The formula's delta function is broadened to a half-width of 0.1 eV at 1/e of its height. The cells' conductivities are averaged over the axes and then over the cells. The structure is VASP's relaxed one, with no thermal motion, so the temperature enters only by the Fermi function. Spin–orbit coupling, localisation beyond the cell, and a real sample's impurities, voids and surfaces are left out.", "known_error": "It narrowly missed our bar on 93 measured amorphous metals with under 40% of Mn, Fe and Co. It was about 10% low on average, and the root-mean-square error of the logarithm was 26% (32% among films), against 53% for one constant. By a split made afterwards, the 71 that are based on transition metals give 21% against 28%, with 83% of clearly different pairs in the right order, where our bar is 85%. All ten that measure over 300 µΩ cm came out at 0.4 to 0.7 of that. Only one of the 93 held nitrogen, and none was a boride or phosphide of an early transition metal.", "numerical_tests": "In tests on other cells, a 4×4×4 mesh moved seven resistivities by −2 to +7%. In PBEsol, 200 atoms moved three glasses' by about 1%, and raised a better conductor's by 19%. Our own sum on VASP's matrix elements agreed within 3% in three cells, in r²SCAN and PBEsol.", "cautions": ["Some of these results are doubtful; see the notes after them."], "at_300_k_microohm_cm": 139.0, "its_standard_error_over_the_cells": 4.0, "by_cell_microohm_cm": {"1": 134.0, "2": 160.0, "3": 134.0, "4": 136.0, "5": 134.0, "6": 138.0}, "at_other_broadenings_microohm_cm": {"0.05 eV": 144.0, "0.2 eV": 136.0, "0.4 eV": 133.0}, "notes_on_the_results": {"cautions": ["In cells 3 and 5, Bragg reflections are stronger than in most of our glasses, and such partial order can lower the resistivity.", "In cell 2, the program found no broadening at which the conductivity is level at 300 K.", "Among the checked alloys that were calculated at 100 to 200 µΩ cm, one constant did as well as this method (22%), so a small difference from another such alloy may not be real."]}}, "thermal_conductivity": {"method": "The electrons' part is from the same Kubo–Greenwood sums, in r²SCAN without spin, by our plane-wave PAW DFT code. The vibrations' part is by the harmonic theory of Allen and Feldman, in r²SCAN without spin, by our plane-wave PAW DFT code. That relaxed the atoms of cells 1 and 2 again, and found the force constants by perturbation theory, at 500 eV and Γ with the levels smeared by 0.2 eV. They were interpolated to 4×4×4 wavevectors, and the theory's delta function was given a standard deviation of 0.58 to 0.6 meV. The structure is frozen at every temperature. Anharmonicity and the long free paths of sound waves are left out.", "known_error": "It failed our check on 17 totals from laboratories, with a root-mean-square error of the logarithm of 44%, against 42% for a guess from one resistivity for all. Without one paper's three Fe–Sn films, whose values are indirect, those are 27 and 39%. By a split made afterwards, the seven non-magnetic ones, all bulk glasses of Zr or Pd, give 9 and 15%, but are too few to judge by. The electrons' part has the resistivity's error. In five non-magnetic glasses the vibrations' part was 0.4 to 0.8 of what the measured total leaves after the Wiedemann–Franz law. Only room temperature was compared.", "total_at_300_k_w_per_m_k": 5.99, "electrons_part_at_300_k_w_per_m_k": 5.33, "their_lorenz_number_v2_per_k2": 2.46e-08, "vibrations_part_at_300_k_w_per_m_k": 0.66, "total_by_temperature_w_per_m_k": {"100 K": 2.25, "150 K": 3.24, "200 K": 4.17, "250 K": 5.08, "300 K": 5.99, "400 K": 7.8, "500 K": 9.62, "600 K": 11.4}}, "thermopower": {"method": "The same Kubo–Greenwood sums, in r²SCAN without spin, by our plane-wave PAW DFT code.", "known_error": "It isn't converged in the mesh or the broadening, and halving or doubling that flipped its sign in about a third of 270 alloys. In three papers' nine glasses, eight of them based on Ca or Ga, its sign was right, and its root-mean-square error was 4 µV/K, against 6 for guessing zero. It didn't follow their changes with composition.", "at_300_k_microvolt_per_k": 3.0, "its_standard_error_over_the_cells": 0.5, "at_other_broadenings_microvolt_per_k": {"0.05 eV": 3.9, "0.2 eV": 2.0}}, "density_of_states": {"method": "Our sums over the same levels, in r²SCAN without spin, by our plane-wave PAW DFT code, each broadened by exp(−x²/s²) with s = 0.15 eV, and counting both spins.", "known_error": "It wasn't checked against measurements. A measured Sommerfeld coefficient is larger than the bare one, by the electrons' coupling to vibrations and spins.", "at_the_fermi_level_per_ev_and_atom": 0.87, "bare_sommerfeld_coefficient_mj_per_k2_and_mole_of_atoms": 2.1, "by_depth_below_the_fermi_level_per_ev_and_atom": {"0.5 eV": 1.29, "1 eV": 1.79, "1.5 eV": 1.97, "2 eV": 1.82, "2.5 eV": 1.82, "3 eV": 1.98, "3.5 eV": 1.8, "4 eV": 1.2, "4.5 eV": 0.81, "5 eV": 0.87, "5.5 eV": 0.69, "6 eV": 0.32, "6.5 eV": 0.2, "7 eV": 0.12, "7.5 eV": 0.16, "8 eV": 0.07}}, "thermodynamics": {"method": "Our harmonic sums over the modes of cells 1 and 2, in r²SCAN without spin, by our plane-wave PAW DFT code, at constant volume and with no part for electrons or spins.", "known_error": "They weren't checked against measurements. They leave out anharmonicity, expansion, the glass transition and the configurational entropy.", "heat_capacity_j_per_g_k": {"100 K": 0.152, "150 K": 0.198, "200 K": 0.221, "250 K": 0.233, "300 K": 0.241, "400 K": 0.248, "500 K": 0.252, "600 K": 0.254}, "vibrational_entropy_at_300_k_j_per_k_and_mole_of_atoms": 32.0, "zero_point_energy_mev_per_atom": 34.1}, "notes_on_the_results": {"remarks": ["3 of the 6 melts showed Bragg peaks at first, and ended amorphous only when cooled again, faster."]}, "run_times": ["r²SCAN ground state and Kubo–Greenwood sums in our DFT code, 6 runs (100 atoms): 233 to 314 s each on 16 vCPUs (AMD EPYC).", "r²SCAN relaxation, perturbation theory and Allen–Feldman sums in our DFT code, 2 runs (100 atoms): 873 to 963 s each on 16 vCPUs (AMD EPYC)."]}